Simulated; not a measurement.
{"formula": "Na2GaMoF8", "space_group": "Cmmm", "property": "refractive index and optical absorption", "method": {"name": "r²SCAN+U by independent particles, moved to HSE06's gap, without excitons, local fields, phonons or spin–orbit coupling", "program": "dft", "known_error": "We have no test on magnets, and in our tests on 54 other crystals with direct gaps over 1.2 eV, it missed the refractive index measured below the gap by 3% on average."}, "notes": ["In a magnet one shift for all transitions is crude, and those within an ion's own shell, which colour many such crystals, are missing.", "The onsets share the error of HSE06's gap. In our one test on a magnet of a 4d or 5d metal HSE06's gap was about 2 eV wider than the measured one, and in 44 magnetic insulators of 3d metals it missed by 0.7 eV on average.", "The remaining notes are on the crystal's structure and ground state.", "The gap in r²SCAN+U may be too narrow, but a U on Mo or W can also open a gap in a crystal that is really a metal.", "r²SCAN+U can choose the wrong magnetic order, or give one to a crystal that really has none."], "caution": "The crystal's structure or ground state is in some doubt; see the notes after the results.", "values": {"refractive_index_at_long_wavelengths": 1.48, "electronic_permittivity": 2.18, "refractive_index_at_589_nm": 1.49, "refractive_index_at_589_nm_by_polarisation": {"along a": 1.5, "along b": 1.46, "along c": 1.5}, "birefringence_at_long_wavelengths": 0.043, "birefringence_at_589_nm": 0.045, "abbe_number": 66, "onset_of_direct_absorption_at_1_per_μm_eV": 7.0, "onset_above_band_gap_eV": 3.35, "onset_of_direct_absorption_at_10_per_μm_eV": 7.73, "direct_absorption_at_589_nm_per_μm": 0, "efficiency_of_an_ideal_solar_cell_0.5_μm_thick_by_direct_absorption_percent": 0.0}, "structure": {"cell": {"a": 6.929, "b": 7.147, "c": 6.398}, "sites": [["Na", "4k", 0, 0, 0.2415], ["Ga", "2b", 0.5, 0, 0], ["Mo", "2c", 0.5, 0, 0.5], ["F", "4g", 0.2363, 0, 0], ["F", "4h", 0.2088, 0, 0.5], ["F", "8n", 0, 0.3243, 0.2346]], "relaxed_in": "r²SCAN+U (U = 2.7 eV on Mo)", "starting_structure": "a calculated one from the Alexandria database"}, "ground_state": {"method": "r²SCAN+U", "program": "dft", "energy_above_hull_meV_per_atom": 25, "magnetic_order": "ferromagnetic", "kind_of_order_is_decided_in_this_method": false}, "notes_on_the_results": {"notes": ["Every transition is moved up by 0.19 eV, which makes the least direct gap 4.29 eV, as in HSE06. The band gap in HSE06 is 3.65 eV, and without a phonon or the flip of a spin nothing is absorbed between the two.", "The transition across r²SCAN+U's least direct gap, at Γ, is forbidden or nearly so: its Kane energy 2|p|²/m is under 0.01 eV. The first transition at that point whose mean Kane energy is 1 eV or more lies 2.70 eV higher.", "Direct absorption that is under 1 per μm, but can still matter in a thick piece, begins at the least direct gap of 4.29 eV.", "Some polarisation reaches 1 per μm at 6.19 eV, and at 7.35 eV all of them do, a spread of 1.17 eV. By axis, it is first reached at 7.35 eV along a, 7.01 eV along b and 6.19 eV along c. In between, the strongest absorption falls back to 0.95 per μm, at 6.76 eV.", "Up to 11 eV, the mean ε₂, smoothed by 0.1 eV, has 5 peaks, of which the lowest in energy and the most prominent are 1.5 at 8.3 eV, 2.2 at 9.7 eV, 2.5 at 10.1 eV and 2.3 at 10.8 eV.", "The remaining notes are on the crystal's structure and ground state.", "The magnetic order is undecided, since the lowest states are too close to rank with confidence.", "The gap depends on the order: in r²SCAN+U and on the same k-points, another state, with opposed spins and no net moment, has a gap that is 0.11 eV wider."]}, "run_times": {"this_property": ["HSE06 single point with band energies (12 atoms, 32 k-points, bands at 3 k-points, spin-polarised): 11 s on 16 vCPUs (AMD EPYC).", "PBEsol+U single point (12 atoms, 3×3×3 k-mesh, spin-polarised): 4 s on 4 vCPUs (AMD EPYC).", "HSE06 single point (12 atoms, 32 k-points, spin-polarised): 17 s on 16 vCPUs (Intel Xeon).", "r²SCAN+U single point with independent-particle optics (12 atoms, 256 k-points, 93 bands, k·p interpolation between the k-points, spin-polarised): 53 s on 4 vCPUs (AMD EPYC).", "r²SCAN+U single point with independent-particle optics (12 atoms, 256 k-points, 1 k-point for the optics, 26 empty bands, spin-polarised): 28 s on 4 vCPUs (AMD EPYC).", "Together these used 13 vCPU-minutes."]}}